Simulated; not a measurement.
{"fragment": "CoCl2", "formula": "CoCl2", "covered_by": "Cl*, 6 in the cell, or 6.6 a nm²", "face": "CoAl(110)", "about": "Part of a network of reactions for the thermal atomic layer deposition of CoAl on itself. The slab was cut from the crystal at rev-vdW-DF2's lattice (a = 2.839 Å), and is 6.2 Å thick, with its lowest 50% of atoms held and Al and Co outermost. It's the face that NiAl and RhAl have lowest in rev-vdW-DF2, and its surface energy is 5% above that of CoAl's own lowest, (210), at the middle of the film's range of chemical potentials. In rev-vdW-DF2's tests of this slab with Cl, CO and an adatom, a finer k-mesh than the energies' moved an energy of adsorption by up to 0.02 eV (0.8%), a wider cell (where the site was the same) by 0.006 eV (0.3%), and more held layers by 0.04 eV (1.9%), where the percentages are of those energies' mean size. The clean slab has no moment in rev-vdW-DF2, but r²SCAN+rVV10 has a magnetic state that is 41 meV an atom lower, which isn't used.", "method": "Plane-wave PAW DFT in our DFT code. rev-vdW-DF2 made the structures and vibrations, from starts that learned potentials proposed, and r²SCAN+rVV10, optB88-vdW and RPBE are single points on those structures. optB88-vdW is close kin to rev-vdW-DF2, so their agreement shows little. RPBE has no dispersion, so it binds large fragments too weakly, to the slab and to each other. A star marks what is adsorbed. Energies are electronic, with no zero-point energy unless they say so. PET-MAD ran with D3 dispersion. The slab is Al32Co32, with its lowest 32 atoms held, in a cell of 0.91 nm² by 22.5 Å, with a dipole correction. Its k-mesh is 2×2 shifted for structures and 3×3 shifted for energies, which are extrapolated from a Gaussian smearing of 0.2 eV. Each energy had a search for lower electronic states. rev-vdW-DF2's also tested for a magnet, and the other methods have spin only where it found one. In a bond or a structure the slab's atoms are marked (s) and the layer's (l), and z is from the slab's highest atom under the layer alone. Atoms count as bonded within 1.22 times the sum of their covalent radii plus 0.1 Å, and hollows of different stacking aren't told apart. Wavenumbers are with the slab held still, so by the reduced mass the stretch of a bond to one of its atoms is too low, by up to about half where that atom is much the lighter. The layer is held still too, so the stretch of a heavy atom's bond to one of its light atoms can be several times too low. The layer's copies are spectators, and whatever the equation names is added to them. Every structure has that same count, which stay whole on the slab but are arranged anew, and its energy is taken against the layer alone, as its own search arranged it, which needn't be the lowest way. What is added can squeeze the spectators into the rest of a small cell, which can cost more than on a wide face at this coverage. Only a metal atom that is added, bare or in a complex, may bond to spectators, and not if one of its ligands is their like. Any other bond to one counts as another species, and so as another step. Whether such a layer would form, or last at a process's temperature, isn't tested here.", "the_layer_alone_in_rev-vdW-DF2": {"copies_by_their_bonds": {"Cl to 2 Al and 1 Co": 2, "Cl to 1 Al and 2 Co": 2, "Cl to 1 Al and 1 Co": 2}}, "known_errors": ["Against 9 binding energies of H, O and small molecules on Ru, Rh and Ir, derived from measurements, the mean absolute error was 0.33 eV (29% of the mean size) in rev-vdW-DF2, 0.49 (43%) in r²SCAN+rVV10, 0.33 (29%) in optB88-vdW and 0.29 (25%) in RPBE. In rev-vdW-DF2, all of them were too strong. RPBE's error is mostly that of NH₃ and two alkanes, which it binds too weakly or not at all. In rev-vdW-DF2, 7 differences between them of over 0.2 eV (0.61 on average) were 25% off, and 100% had the right sign. So rev-vdW-DF2 missed our pass mark (0.2 eV and 25%, with differences under 50% off and 85% right in sign). Trends between faces are barely tested. No measured case had a halogen, a precursor or a large ligand, or was on Mo or a compound.", "In all 26 whole reactions that were checked against tabulated enthalpies (of metal halides, carbonyls and RuO₄), all four methods put the way from the gaseous precursor to the film too far uphill, by a mean 1.6 to 1.9 eV a molecule (47% to 57% of the mean size). Their spread doesn't show this error, and how it's shared among the steps is unknown.", "That check is of clean faces. Among spectators only two values were checked, water's binding among O on Ru and CO's barrier to burning among O on Rh (with 0.44 of a layer, against the measured 0.5), and the mean absolute error was 0.18 eV (20% of the mean size) in rev-vdW-DF2, 0.33 (37%) in r²SCAN+rVV10, 0.18 (21%) in optB88-vdW and 0.27 (30%) in RPBE. These are too few for a pass.", "A lower arrangement may exist. A fragment that is no step's reactant has seldom had such a start.", "Of 161 random states and tops on covered faces, a search twice as long from another seed found one lower by over 0.1 eV for 29 (18%), by 1.12 eV at most, and only a higher one for 25. It found one for 1 of the 2 that had none.", "In 14 random cases with no spin in the narrower cells, VASP's r²SCAN+rVV10 gave the saddles' heights over their two ends within 0.008 eV of this program's on average (1.0% of their mean size), and 0.04 eV at worst."], "search": "The learned potential PET-MAD relaxed 56 starts, and then 32 changes to the lowest. The starts brought the free molecule down onto the layer or into a hole in it, or took its poses from the clean face, so a lower form may lie behind a barrier. Some were set aside, as it bonded to a spectator (25 starts). Another learned potential relaxed the lowest again. DFT relaxed 5 of the proposed structures.", "reaction": "CoCl2(g) → CoCl2*", "its_energy_eV": {"covered": {"rev-vdW-DF2": -2.02, "optB88-vdW": -2.01, "RPBE": -0.63, "range": "1.39 eV, 89% of their mean size (0.01 eV without RPBE)", "signs": "agree"}, "clean": {"rev-vdW-DF2": -3.05, "optB88-vdW": -2.95, "RPBE": -1.76}}, "rise_from_the_clean_face_eV": {"rev-vdW-DF2": 1.03, "optB88-vdW": 0.94, "RPBE": 1.13, "range": "0.19 eV, 18% of their mean size (0.09 eV without RPBE)", "signs": "agree"}, "entrance": "PET-MAD pressed the molecule through the layer onto the slab and lifted it off in several ways, and DFT relaxed only the highest point of the lowest one or two, with the height of its centre held and springs that keep its bonds from stretching far, which can raise it. A point whose layer then moved by over 0.8 Å is passed over, so the easiest way in may be lower. It lay 3.6 Å from the slab, and at 0.41 eV against the free molecule in rev-vdW-DF2. It was still 1.5 Å above the layer there, so that energy probably comes from bending the molecule or rearranging the layer, which weren't told apart. It may be a real cost of getting ready to bind, or may be the search's.", "in_rev-vdW-DF2": {"bonded": "Co to 2 Al and 2 Co; Cl to 1 Co", "bonded_on_the_clean_face": "Co to 2 Al and 2 Co; Cl to 1 Co (×2)", "bonds_to_the_slab_Å": {"Co1–Co(s)": [2.23, 2.52], "Co1–Al(s)": [2.46, 2.92], "Cl2–Co(s)": [2.32]}, "own_bonds_Å": {"Co1–Cl2": 2.24, "Co1–Cl3": 2.1}, "bader_charge_e": -0.74, "bader_charges_e": {"Co1": 0.27, "Cl2": -0.53, "Cl3": -0.48}, "work_function_eV": {"the_layer_alone": 5.31, "with_it": 5.69}, "moment_of_the_cell_μB": 3.5, "wavenumbers_cm-1": "54 62 81 95 132 175 192 276 405", "to_the_nearest_spectators_Å": ["Cl2–Cl(l) 3.26", "Co1–Cl(l) 3.41", "Cl3–Cl(l) 3.50"], "structure_Å": "Co1 0.00 0.00 1.67; Cl2 1.91 1.08 2.12; Cl3 -1.31 -0.62 3.19; Al(s) 2.11 -1.08 -0.03; Al(s) -1.21 1.30 -0.04; Co(s) -0.34 -1.04 -0.26; Co(s) 1.29 1.24 -0.11; Cl(l) 2.20 4.32 1.81; Cl(l) -1.19 3.20 1.80; Cl(l) -4.40 -1.48 1.79"}, "doubts": ["Some of these results are doubtful; see the notes after them."], "notes_on_the_results": {"doubts": ["CoCl2* has a moment, but r²SCAN+rVV10 would make the whole slab a magnet. So that method ran without spin, and its energy includes rev-vdW-DF2's change with spin, of -0.50 eV.", "CoCl2* on the clean face has a moment, but r²SCAN+rVV10 would make the whole slab a magnet. So that method ran without spin, and its energy includes rev-vdW-DF2's change with spin, of -0.02 eV.", "On PET-MAD 13 of 112 starts of CoCl2* on the clean face broke up, so it may split as it lands. Its state is only the lowest that stayed whole."]}, "run_times": ["a search for a fragment's layers with the learned potential PET-MAD (80 atoms): 1,915 s on 16 vCPUs (AMD EPYC).", "anneals by molecular dynamics, and relaxations with a learned potential, and not DFT (70 atoms): 101 s on one shared H100.", "relaxations with a learned potential, and not DFT, 2 runs (70 to 73 atoms): 1 to 2 s each on one shared H100.", "rev-vdW-DF2 relaxation of a slab in our DFT code, 9 runs (70 to 73 atoms): 36 to 269 s each on 16 vCPUs (AMD EPYC, Intel Xeon).", "rev-vdW-DF2 single point on a slab in our DFT code, with a search for lower electronic states, 9 runs (70 to 73 atoms): 17 to 1,660 s each on 16 vCPUs (AMD EPYC, Intel Xeon).", "a search for a fragment's poses with the learned potential PET-MAD (67 atoms): 398 s on 16 vCPUs (Intel Xeon).", "a search for a fragment's poses among spectators with the learned potential PET-MAD (73 atoms): 302 s on 16 vCPUs (AMD EPYC).", "r²SCAN+rVV10 single point on a slab in our DFT code, with a search for lower electronic states, 4 runs (70 to 73 atoms): 139 to 426 s each on 16 vCPUs (AMD EPYC, Intel Xeon).", "optB88-vdW single point on a slab in our DFT code, with a search for lower electronic states, 4 runs (70 to 73 atoms): 33 to 416 s each on 16 vCPUs (AMD EPYC, Intel Xeon).", "RPBE single point on a slab in our DFT code, with a search for lower electronic states, 4 runs (70 to 73 atoms): 23 to 359 s each on 16 vCPUs (AMD EPYC, Intel Xeon).", "rev-vdW-DF2 force constants of an adsorbate by finite differences in our DFT code (73 atoms): 565 s on 16 vCPUs (Intel Xeon).", "rev-vdW-DF2 relaxation with a molecule's height held in our DFT code, with the learned potential PET-MAD choosing the steps (73 atoms): 1,434 s on 16 vCPUs (Intel Xeon)."]}